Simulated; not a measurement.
{"formula": "Cs2CoFeS4", "space_group": "Fddd", "property": "lattice thermal conductivity", "of": {"temperature_K": 300}, "method": {"name": "the phonons' Boltzmann equation with three-phonon, four-phonon and isotope scattering but none by electrons or spins, and wave-like tunnelling between branches, on forces from r²SCAN+rVV10", "program": "The DFT code, phono3py 4.13 and FourPhonon 1.3, with our own scripts for the force constants", "known_error": "In our test on six metals, against the lattice's part in published calculations that have the electrons' scattering, three came within 15% and three were about 2 to 4 times too high, and four carbides and nitrides that we checked for their high values were 4 to 9 times too high."}, "notes": ["The crystal is taken as perfectly ordered, and any mixing of its elements on one kind of site, as in a solid solution, would usually lower the conductivity, and greatly if their masses differ widely.", "The conductivity is a mean over directions, for the perfect lattice as it is at 0 K, whether or not that survives to this temperature.", "The force constants were fitted to the forces in 86 randomly displaced supercells, without the long-range forces of Born charges, which need a gap.", "The forces are those of the ferrimagnetic state that was calculated, at 0 K. Heat that the spins carry is left out, and so is their scattering of phonons. That scattering would lower the lattice's part, above all where the spins are disordered.", "The strongest bonds set the cubic forces' share, which says little of a loosely held atom.", "The carriers' medians are weighted by the heat that each mode carries, and that of the free path needn't be the product of the other two. These medians follow whichever modes still carry the heat, so more scattering can raise them.", "The carriers' speed along a direction is only its part that way, and the figures that name no direction are of the mean.", "Branches are counted from the lowest at each wavevector.", "The phonons' mesh has 660 wavevectors, and a listed mode's share of the heat is that of all its equivalent wavevectors together. The modes nearest Γ also stand for the longer waves that the mesh misses, so their shares, and those of the lowest frequencies, depend on the mesh.", "Tunnelling between branches is in the conductivity, and is left out of the shares of the heat and of the medians.", "The heat capacity and the diffusivity too are the vibrations' alone.", "The supercells' electrons are smeared by 0.2 eV, which weakens any anomaly that comes from the Fermi surface.", "Wavevectors q are in the reciprocal axes of the conventional cell.", "The remaining notes are on the crystal's structure and ground state.", "Without a U, r²SCAN+rVV10 can turn an insulating sulfide or selenide with moments into a metal, as r²SCAN did GaV₄S₈ in our tests, though most such metals had no gap in HSE06 either.", "r²SCAN+rVV10 can give a metal moments that are too large, or that the real one lacks, and can choose the wrong order."], "caution": "Some of these results are doubtful; see the notes after them.", "values": {"conductivity_W_per_m_K": 1.3, "conductivity_by_axis_W_per_m_K": {"a": 2.7, "b": 0.81, "c": 0.41}, "isotopically_pure_conductivity_W_per_m_K": 1.3, "conductivity_in_100_nm_grains_W_per_m_K": 1.1, "conductivity_by_axis_within_one_100_nm_grain_W_per_m_K": {"a": 2.4, "b": 0.63, "c": 0.34}, "frequency_below_which_heat_is_carried_in_100_nm_grains_cm-1": {"50%": 46, "90%": 171}, "percent_of_heat_by_the_lowest_three_branches_in_100_nm_grains": 39, "lattice_thermal_diffusivity_mm2_per_s": 0.96, "isochoric_heat_capacity_MJ_per_m3_K": 1.35, "heat_carriers": {"median_free_path_nm": 7.5, "median_speed_km_per_s": 1.9, "median_lifetime_ps": 4.8, "percent_of_heat_capacity_that_carries_half_the_heat": 3.1}, "heat_carriers_along_the_best_direction": {"median_speed_km_per_s": 1.9, "median_lifetime_ps": 2.1, "percent_of_heat_capacity_that_carries_half_the_heat": 4.0}, "heat_carriers_along_the_worst_direction": {"median_speed_km_per_s": 1.1, "median_lifetime_ps": 7.3, "percent_of_heat_capacity_that_carries_half_the_heat": 0.31}, "frequency_below_which_heat_is_carried_cm-1": {"50%": 39, "90%": 170}, "percent_of_heat_by_frequency_cm-1": {"0 to 20": 19, "20 to 40": 31, "40 to 60": 13, "60 to 80": 3, "80 to 100": 5, "100 to 120": 6, "120 to 140": 6, "140 to 160": 5, "160 to 180": 5, "180 to 200": 3, "over 200": 4}, "percent_of_heat_by_branch": {"1": 15, "2": 17, "3": 13, "4": 9, "5": 5, "6": 2, "7 to 48": 38}, "modes_that_carry_the_most_heat": [{"branch": 3, "at": "q = (0, 1/5, 0)", "equivalent_wavevectors": 2, "frequency_cm-1": 13, "speed_km_per_s": 2.7, "lifetime_ps": 80, "percent_of_heat": 2.5}, {"branch": 3, "at": "q = (1/11, 0, 1/3)", "equivalent_wavevectors": 4, "frequency_cm-1": 23, "speed_km_per_s": 3.6, "lifetime_ps": 17, "percent_of_heat": 1.8}, {"branch": 4, "at": "q = (1/11, 1/5, 1/3)", "equivalent_wavevectors": 8, "frequency_cm-1": 29, "speed_km_per_s": 3.5, "lifetime_ps": 10, "percent_of_heat": 1.8}, {"branch": 2, "at": "q = (1/11, 1/5, 0)", "equivalent_wavevectors": 4, "frequency_cm-1": 13, "speed_km_per_s": 2.0, "lifetime_ps": 56, "percent_of_heat": 1.7}, {"branch": 3, "at": "q = (1/11, 0, 0)", "equivalent_wavevectors": 2, "frequency_cm-1": 22, "speed_km_per_s": 3.8, "lifetime_ps": 21, "percent_of_heat": 1.6}, {"branch": 4, "at": "q = (1/11, 1/5, 0)", "equivalent_wavevectors": 4, "frequency_cm-1": 28, "speed_km_per_s": 3.7, "lifetime_ps": 12, "percent_of_heat": 1.3}, {"branch": 1, "at": "q = (1/11, 1/5, 1/3)", "equivalent_wavevectors": 8, "frequency_cm-1": 12, "speed_km_per_s": 1.7, "lifetime_ps": 30, "percent_of_heat": 1.2}, {"branch": 2, "at": "q = (1/11, 1/5, 1/3)", "equivalent_wavevectors": 8, "frequency_cm-1": 16, "speed_km_per_s": 1.9, "lifetime_ps": 20, "percent_of_heat": 1.0}], "heat_capacity_weighted_anharmonic_linewidth_percent_of_frequency": 3.2, "cubic_forces_at_classical_thermal_displacements_percent_of_harmonic": 24, "four_phonon_percent_of_heat_carrying_phonons_scattering": 10, "tunnelling_percent_of_conductivity": 10}, "structure": {"origin_choice": 2, "cell": {"a": 5.474, "b": 13.691, "c": 24.159}, "sites": [["Cs", "16g", 0.125, 0.125, 0.4483], ["Co", "8a", 0.125, 0.125, 0.125], ["Fe", "8b", 0.125, 0.125, 0.625], ["S", "32h", 0.1273, 0.2842, 0.9252]], "relaxed_in": "r²SCAN+rVV10", "starting_structure": "a calculated one from the Alexandria database"}, "ground_state": {"method": "r²SCAN+rVV10", "program": "dft", "energy_above_hull_meV_per_atom": 13, "magnetic_order": "ferrimagnetic", "kind_of_order_is_decided_in_this_method": false}, "notes_on_the_results": {"notes": ["These force constants put the top of the spectrum at 387 cm⁻¹, where frozen waves give 444, so the fit is doubtful.", "In r²SCAN+rVV10 the crystal has no gap, or one of under 0.1 eV. Heat that electrons carry, which is most of a good metal's, is left out, and so is their scattering of phonons. In our test, InAs, InSb and black phosphorus, whose calculated gaps are under 0.1 eV, came within 13% of their measured conductivities. Cu, TiC and θ-TaN came within 15% of the lattice's part in published calculations that have that scattering, but W was 4 times as high. Al was about 2 to 3.5 times as high as published even without it. TiN, HfN, TaC and NbC, which were checked for their high values, were 4 to 9 times as high as published lattice parts.", "The conductivity would be 11% higher without four-phonon scattering, and 4% lower in the relaxation-time approximation.", "Our own correction for the longest sound waves, which phono3py's mesh samples poorly, gives 7% of the conductivity.", "The grains' walls are taken to scatter every phonon. The conductivity in grains includes 0.13 W/(m K) of tunnelling, which was calculated again with the walls' scattering added to the modes' widths. The values by axis within one grain include tunnelling.", "Tunnelling isn't calculated again for the mean values without four-phonon scattering and with one isotope of each element, but is held at 0.13 W/(m K).", "By the fitted force constants, the lowest optical mode at Γ is 13 cm⁻¹, moving the atoms mostly along a, with 49% of its kinetic energy on Cs, 30% on S and 11% on Fe; and the lowest mode of the waves that double the cell, at the zone-boundary point q = (0, 0, 1), is 7 cm⁻¹, with 50% of its kinetic energy on Cs, 27% on S, 12% on Co and 11% on Fe. Under 40 cm⁻¹ the fit can be off by tens of cm⁻¹, and can hide a weak instability. A mode can be low because its atoms are heavy, so these shares needn't show which atom is held most loosely. But a separate calculation by frozen waves gave 686i cm⁻¹ for the lowest mode of the waves that double the cell. So at least one of the two calculations is off there, and the conductivity may be too.", "The fitted force constants give no imaginary phonon.", "Its harmonic spectrum, by frozen waves, has a mode of 686i cm⁻¹ at q = (1/2, 1/2, 1/2). Harmonic force constants are symmetric, but those from this crystal's frozen waves depart from that by up to 9.2 eV/Å², where under 0.01 is usual. So the waves' forces are unsound, perhaps because the electrons didn't keep one state as the atoms moved, and they don't show whether the crystal would distort. The same may have spoilt the numbers here. r²SCAN can invent an imaginary mode in a magnetic metal: in our test it gave a stable ferromagnet (hcp Co) a large one, in two programs. In those waves only one wavevector has an imaginary mode, as in that test, so it may well be invented, and the same error may be in the other modes.", "The remaining notes are on the crystal's structure and ground state.", "The magnetic order is undecided, since the lowest states are too close to rank with confidence."]}, "run_times": {"this_property": ["Drawing of randomly displaced supercells: 1 s on 4 vCPUs (Intel Xeon).", "r²SCAN+rVV10 single point, 90 runs (spin-polarised): from 56 s (80 atoms, 8 k-points) to 15 min (80 atoms, 24 k-points) on 16 vCPUs, summing to 8.6 h.", "phono3py and FourPhonon, phonon Boltzmann transport with three-phonon scattering and randomly sampled four-phonon processes, after a fit of force constants to given forces (16 atoms, 660 three-phonon q-points): 7.0 min on 16 vCPUs (AMD EPYC).", "Together these used 140 vCPU-hours."]}}